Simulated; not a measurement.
{"formula": "NiRh2O4", "space_group": "I4_1/amd", "property": "Bader charges", "method": {"name": "r²SCAN+U (U = 2.4 eV on Ni), with Bader's analysis of the density", "program": "our DFT code", "known_error": "In our tests on over 100 crystals, our DFT code's and VASP's mean charges of an element differed by 0.01 e in the median, and by about 0.3 e at most, in perchlorates, where our DFT code's match a calculation with all the electrons."}, "notes": ["A Bader charge is not an oxidation state: in a salt it's usually smaller, and in an alloy it also counts how the atoms share the space.", "Our own script averages the atoms' charges, and gives any maximum of the density on a bond between two like atoms of a non-metal or metalloid to those atoms.", "The remaining notes are on the crystal's structure and ground state.", "In our tests on oxides of divalent Mn or Ni, the gap in r²SCAN with a U was mostly too narrow, by up to 1.8 eV.", "r²SCAN+U can choose the wrong magnetic order, or give one to a crystal that really has none."], "caution": "The crystal's structure or ground state is in some doubt; see the notes after the results.", "structure": {"origin_choice": 2, "cell": {"a": 6.007, "c": 8.57}, "sites": [["Ni", "4a", 0, 0.75, 0.125], ["Rh", "8d", 0, 0, 0.5], ["O", "16h", 0, 0.0185, 0.2613]], "relaxed_in": "r²SCAN+U (U = 2.4 eV on Ni)", "starting_structure": "a calculated one from the Materials Project"}, "values": {"mean_charges_e": {"Ni": 1.31, "Rh": 1.37, "O": -1.01}, "mean_basin_volumes_Å3": {"Ni": 11.6, "Rh": 11.5, "O": 10.7}}, "ground_state": {"method": "r²SCAN+U", "program": "our DFT code", "energy_above_hull_meV_per_atom": 50, "magnetic_order": "antiferromagnetic"}, "notes_on_the_results": {"notes": ["The remaining notes are on the crystal's structure and ground state.", "The crystal's structure is within 0.1 Å of space group Fd-3m.", "In its magnetic order, a distortion strains the crystal by up to 2.3% and shifts atoms by up to 0.04 Å, which is averaged out in the structure that is given."]}, "run_times": {"this_property": ["Our DFT code, r²SCAN+U single point with Bader charges (28 atoms, 144 k-points, spin-polarised): 67 s on 16 vCPUs (AMD EPYC)."]}}